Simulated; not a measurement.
{"property": "binding of a point defect to a dislocation", "host": "AlAs", "host_structure": "zinc-blende", "dislocation": "90° Shockley partial", "burgers_vector": "1/6⟨112⟩, 2.32 Å long", "line": "⟨110⟩", "glide_plane": "{111}", "core": "As core", "form": "glide set, with the double-period reconstruction", "defect": "Ga in place of As", "series": ["Substitutes for As, and its vacancy, at the 90° Shockley partial (As core; double period) in AlAs, by defect", "Ga in place of As at the dislocations of AlAs, by dislocation"], "definition": "The defect's energy in the perfect crystal less that at its best place found at the core, each over the same cell without it, so that a positive value means attraction. The defect is defined by the atoms added and removed, and may take any shape. The main value has the Fermi level at the middle of each method's own gap, and on each side the charge that HSE06 makes stable there, among those found. The cores' own bands keep their filling.", "cell": "A periodic cell of 576 atoms, 16.1 Å long along the line, has two straight dislocations of opposite sign, joined by a ribbon of intrinsic stacking fault. Each lies 20 Å from the nearest other, and the cell was strained to cancel its mean stress, except along the line. The two cores are chemically unlike, and can carry opposite charges, which shifts each one's electrostatic potential. One dislocation takes the defect.", "method": "Plane-wave PAW DFT in our DFT code, at 0 K, with no vibrations or spin–orbit coupling. Every run has a cutoff of 330 eV (the middle of its fade, and below the program's default for many elements), with our DFT code's larger frozen core for As, and Gaussian smearing of 0.01 eV. r²SCAN relaxed the structures, at its own lattice. The values in HSE06 and a dielectric-dependent r²SCAN hybrid (12.1% exact exchange, which is 1/ε∞ in r²SCAN) are single points on those. Each supercell's energy follows our DFT code's search for lower electronic states, magnetic ones included. The reference is a perfect supercell of 576 atoms with the same length along the line. Forces are under 0.02 eV/Å, at the k-point (¼, ¼, ¼). Charged cells have Kumagai and Oba's correction, with r²SCAN's static permittivity (a mean of 10.3), and the two cells are aligned by the potential at the atoms farthest from the cores. A charge counts only where our own test finds its carriers bound to the defect, and not spread through the cell or along a core. A carrier that only a hybrid's own relaxation would trap is missed.", "search": "At the core the learned potential PET-MAD made 64 relaxations, from unlike sites and from random leaps. At each charge of the main search another learned potential relaxed 44 starts. DFT relaxed 18 structures: the lowest of those and some sites picked for their strain or bonding, and at other charges its own lowest and some with a bond opened. The perfect crystal was searched likewise, with 14 in DFT.", "known_errors": "This kind of calculation missed its small check against measurements. In Si, r²SCAN binds neutral O 44% and neutral B 90% more strongly than measured, and neutral Au 53% more weakly, though measurements average over sites. A weaker check of sites, mostly against images of nitride alloys, passed with 9 of 10: in eight cases in GaN, AlN and diamond (four from one experiment) r²SCAN puts the solute on the observed side of the core, as its size alone would, and in GaN it picks the dislocation that gathers more Al, but not the one that gathers more Mg. Binding energies in other hosts, and the charge levels, are unchecked. In 15 repeats, a cell with 1.8 times the atoms changed r²SCAN's binding by 0.025 eV (3%) on average, and by up to 0.08 eV (20%) for a charged dopant in GaAs. In 5, a longer line changed it by 0.016 eV (1%) on average. In 29 random cases, two searches from different seeds, one twice as wide and neither with exchanges of atoms, gave main values within 0.05 eV in 25. For a vacancy and an interstitial in SiC they differed by 0.6 and 0.7 eV (19 and 66%). In 6 cases the energy at some charge differed by over 0.1 eV, so the other charges and the levels are less sure. On 67 bindings in 14 semiconductors, r²SCAN in VASP differed by 0.024 eV (2%) on average, and at most by 0.18 eV (43%), for Cu in InP. That leaves out five in which VASP ended in another spin state, and those in which it gave no value. In 58 tests of r²SCAN, PBEsol and RPBE on small cells, these settings gave forces within 0.5% of those at 600 eV with the default cores.", "doubts": ["A charged defect's binding here includes the electrostatic potential of a charged line, which depends on the distance to the other core, and in a real crystal on its screening."], "charge": {"at_the_core": -1, "in_the_perfect_crystal": 0}, "binding_energy_eV": {"r²SCAN": 2.25, "HSE06": 2.22, "dielectric-dependent r²SCAN hybrid": 2.29}, "agreement": "All find attraction. They span 0.07 eV, or 3% of their mean size.", "by_charge": {"+2": {"r²SCAN at the core": "not calculated", "r²SCAN in the perfect crystal": "3 Al at 2.47–2.98 Å, 0.0 μB, and metastable, as freeing carriers to a band gains 0.33 eV"}, "+1": {"r²SCAN at the core": "not calculated", "r²SCAN in the perfect crystal": "4 Al at 2.61 Å, 3.0 μB"}, "0": {"r²SCAN at the core": "4 Al at 2.39–2.58 Å, 0.0 μB, and metastable, as freeing carriers to a band gains 1.09 eV", "r²SCAN in the perfect crystal": "4 Al at 2.51–2.52 Å, 2.0 μB"}, "−1": {"r²SCAN at the core": "3 Al + 1 As at 2.41–2.62 Å, 1.0 μB", "r²SCAN in the perfect crystal": "4 Al at 2.42–2.45 Å, 1.0 μB", "binding_eV": {"r²SCAN": 2.2, "HSE06": 2.23}}, "−2": {"r²SCAN at the core": "3 Al + 1 As at 2.39–2.55 Å, 0.0 μB, but not stable while the clean core is neutral, so the core itself may hold these carriers", "r²SCAN in the perfect crystal": "4 Al at 2.37–2.38 Å, 0.0 μB"}, "−3": {"r²SCAN at the core": "3 Al + 2 As at 2.44–2.87 Å, 1.0 μB, but not stable while the clean core is neutral, so the core itself may hold these carriers", "r²SCAN in the perfect crystal": "not calculated"}}, "charge_levels": {"about": "Transitions between the charges that count, in eV above the perfect crystal's valence edge, so with no shallow, hydrogen-like ones. HSE06 has only the charges that r²SCAN makes stable, or nearly so, in or near its gap, at the core or in the crystal. The core's are given only within the window in which the clean core stays neutral, as judged by the clean array's bands and by opening a bond to trap two carriers. Here it's narrowed by a deeper trap, which separate runs found by relaxing a guest's charged form without the guest.", "r²SCAN": {"crystal's_gap": 1.81, "in_the_perfect_crystal": {"+1/0": 0.44, "0/−1": 0.85, "−1/−2": 1.32}, "window": [0.78, 0.96], "at_the_core": "none found", "binding_eV_with_the_Fermi_level_at_the_window's_ends": [2.13, 2.2]}, "HSE06": {"crystal's_gap": 2.09, "in_the_perfect_crystal": {"+1/0": 0.68, "0/−1": 1.05, "−1/−2": 1.51}, "window": [0.77, 1.23], "at_the_core": "none found", "binding_eV_with_the_Fermi_level_at_the_window's_ends": [1.95, 2.25]}}, "structures_in_r²SCAN": {"about": "Of the main states. Atoms are given in Å from the guest, with z along the line, and at the core y normal to {111}. The crystal's nearest neighbours are 2.46 Å apart. A Löwdin charge depends on its basis, and suits only a comparison of the two places.", "clean_core": {"period_ang": 8.03, "in_8.03_ang_of_line": {"rings_of_3_4_5_or_7_atoms": {"5": 4, "7": 8}, "atoms_without_their_four_usual_neighbours": {"As bonded to 3 Al and 1 As": 4}}, "shortest_and_longest_bonds_ang": {"Al–As": [2.39, 2.56], "As–As": [2.51, 2.51]}, "least_and_greatest_bond_angle_deg": [94, 133]}, "at_the_core": {"ang_from_the_core's_middle": 1.0, "side": "level with its middle", "clean_site's_Voronoi_volume_percent_over_the_crystal's": 2.0, "clean_site's_neighbours": {"Al": 3, "As": 1}, "electron's_potential_energy_at_the_clean_site_over_the_far_atoms'_eV": -1.09, "nearest_atoms": "3 Al + 1 As at 2.41–2.62 Å", "ang_off_its_site": 0.17, "host_atoms_that_moved_over_0.3_bonds": 0, "Lowdin_charge_e": -0.29, "moment_added_to_the_cell_muB": 1.0, "guest's_Hirshfeld_moment_muB": 0.26, "charge_correction_eV": 0.07, "atoms": ["Ga 0.00 0.00 0.00", "Al -1.48 0.87 1.69", "As 2.32 0.00 0.95", "Al 0.04 0.92 -2.37", "Al -0.66 -2.43 -0.74", "As 0.35 -3.23 1.33", "As -0.77 3.29 1.25", "Al 3.44 0.92 -0.98", "Al 2.63 -2.41 1.14", "As 2.29 0.06 -2.98", "As -3.74 0.08 1.10", "Al -0.85 -2.45 3.35", "As -1.42 -0.07 4.00", "As 0.37 -3.32 -2.76", "As -1.33 -0.08 -4.14", "As -0.60 3.34 -2.76"]}, "in_the_perfect_crystal": {"nearest_atoms": "4 Al at 2.51–2.52 Å", "ang_off_its_site": 0.01, "host_atoms_that_moved_over_0.3_bonds": 0, "Lowdin_charge_e": -0.41, "moment_added_to_the_cell_muB": 2.0, "guest's_Hirshfeld_moment_muB": 0.62, "relaxation_volume_from_the_cell's_pressure_ang3": 5.6, "atoms": ["Ga 0.00 0.00 0.00", "Al 0.13 -2.51 -0.01", "Al -1.26 0.90 1.98", "Al -1.25 0.90 -1.99", "Al 2.41 0.73 -0.01", "As -2.26 -3.24 -0.01", "As -0.02 0.02 3.96", "As 2.31 3.23 -0.01", "As -0.01 0.02 -3.97", "As -3.54 0.01 2.01", "As -3.53 0.01 -2.02", "As 3.53 -0.02 2.03", "As 1.20 -3.32 2.04", "As -1.18 3.34 2.01", "As 1.20 -3.32 -2.05", "As 3.53 -0.02 -2.05", "As -1.18 3.35 -2.02"]}}, "run_times": ["r²SCAN relaxation of the host alone in the dipole's cell, with a search for lower electronic states, in our DFT code (576 atoms): 30 s on one H100.", "a search of a defect's sites and shapes, with the learned potential PET-MAD, 2 runs (576 atoms): 160 to 214 s each on 16 vCPUs (Intel Xeon).", "r²SCAN relaxation of the defect in the dipole's cell, with a search for lower electronic states, in our DFT code, 18 runs (576 atoms): 31 to 235 s each on one H100.", "relaxations with a learned potential, and not DFT, 10 runs (576 atoms): 3 to 11 s each on one shared H100.", "r²SCAN relaxation of the host after the guest has left, in the dipole's cell, with a search for lower electronic states, in our DFT code, 3 runs (576 atoms): 30 to 232 s each on one H100.", "HSE06 single point of the defect in the dipole's cell, with a search for lower electronic states, in our DFT code, 3 runs (576 atoms): 52 to 65 s each on one H100.", "HSE06 single point of the host alone in the dipole's cell, with a search for lower electronic states, in our DFT code (576 atoms): 49 s on one H100.", "r²SCAN relaxation of carriers that the clean core traps, in the dipole's cell, with a search for lower electronic states, in our DFT code, 2 runs (576 atoms): 32 to 213 s each on one H100.", "HSE06 single point of carriers that the clean core traps, in the dipole's cell, with a search for lower electronic states, in our DFT code (576 atoms): 50 s on one H100.", "dielectric-dependent r²SCAN hybrid single point of the defect in the dipole's cell, with a search for lower electronic states, in our DFT code (576 atoms): 78 s on one H100.", "dielectric-dependent r²SCAN hybrid single point of the host alone in the dipole's cell, with a search for lower electronic states, in our DFT code (576 atoms): 77 s on one H100.", "r²SCAN relaxation of the host alone in the perfect supercell, with a search for lower electronic states, in our DFT code (576 atoms): 24 s on one H100.", "r²SCAN relaxation of the defect in the perfect supercell, with a search for lower electronic states, in our DFT code, 14 runs (576 atoms): 33 to 283 s each on one H100.", "HSE06 single point of the defect in the perfect supercell, with a search for lower electronic states, in our DFT code, 4 runs (576 atoms): 50 to 66 s each on one H100.", "HSE06 single point of the host alone in the perfect supercell, with a search for lower electronic states, in our DFT code (576 atoms): 50 s on one H100.", "dielectric-dependent r²SCAN hybrid single point of the defect in the perfect supercell, with a search for lower electronic states, in our DFT code (576 atoms): 78 s on one H100.", "dielectric-dependent r²SCAN hybrid single point of the host alone in the perfect supercell, with a search for lower electronic states, in our DFT code (576 atoms): 72 s on one H100."]}